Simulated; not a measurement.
{"formula": "BaGa2Ge2", "space_group": "Cmcm", "property": "relaxed structure and formation energy", "method": {"name": "r²SCAN", "program": "dft", "known_error": "On alloys and other crystals with few anions or none in our tests, it missed measured formation enthalpies by 0.05 eV per atom and volumes by 1.5% on average. Its competing phases and elements may have used any of our builds. Put on one zero, their energies agreed within 0.13 meV per atom in nine of ten, but about one magnetic run in fifty ended in another state."}, "notes": ["A learned potential took the relaxation's first steps, and DFT finished it. No distortion of lower symmetry was looked for, except any that an order of spins or orbitals brings, so the crystal may be unstable against one.", "The hull is built from a list of measured and predicted phases of these elements, in the same method. Most of those were relaxed by a learned potential and then loosely by DFT, which in a few left the potential's cell as it was.", "The states at the Fermi level are averaged over about 0.1 eV.", "The formation energy is relative to bcc Ba, α-Ga and diamond Ge."], "values": {"formation_energy_eV_per_atom": -0.469, "energy_above_hull_meV_per_atom": 20, "cohesive_energy_eV_per_atom": 3.56, "band_gap_eV": 0.0, "states_at_fermi_level_per_eV_per_atom": 0.11, "unenhanced_sommerfeld_coefficient_mJ_per_K2_per_mol_of_atoms": 0.26, "density_g_per_cm3": 5.8, "volume_Å3_per_atom": 24.17, "magnetic_order": "none", "dimensions_of_bonding": 3, "is_polar": false, "nearest_neighbours_Å": {"Ga–Ga": 2.53, "Ge–Ge": 2.55, "Ba–Ge": 3.36}, "neighbours": {"Ba": "6 Ge (2 at 3.36 and 4 at 3.43 Å) and 8 Ga (4 at 3.64 and 4 at 3.79 Å) [2 more Ge at 4.00 Å]", "Ga": "1 Ga at 2.53 Å, 3 Ge (2 at 2.56 and 1 at 2.59 Å) and 4 Ba (2 at 3.64 and 2 at 3.79 Å) [2 more Ga at 3.76 Å]", "Ge": "1 Ge at 2.55 Å, 3 Ga (2 at 2.56 and 1 at 2.59 Å) and 3 Ba (1 at 3.36 and 2 at 3.43 Å) [1 more Ba at 4.00 Å]"}, "lowest_mixture_of_other_formulas": [{"formula": "BaGa4", "space_group": "I4/mmm", "share_of_atoms": 0.5, "formation_energy_eV_per_atom": -0.509, "structure_is_from": "the Materials Project"}, {"formula": "BaGe2", "space_group": "Pnma", "share_of_atoms": 0.3, "formation_energy_eV_per_atom": -0.631, "structure_is_from": "the Materials Project"}, {"formula": "Ge", "share_of_atoms": 0.2}], "energy_above_that_mixture_meV_per_atom": -26}, "structure": {"cell": {"a": 4.389, "b": 10.817, "c": 10.184}, "sites": [["Ba", "4c", 0, 0.0878, 0.25], ["Ga", "8f", 0, 0.3874, 0.0335], ["Ge", "8f", 0, 0.1995, 0.6246]], "relaxed_in": "r²SCAN", "before_relaxation": {"source": "a calculated one, made by putting other elements into a structure from the Materials Project or the Crystallography Open Database and relaxing it with the learned potential PET-OMat", "space_group": "Cmcm", "cell": {"a": 4.417, "b": 10.924, "c": 10.368}, "sites": [["Ba", "4c", 0, 0.0919, 0.25], ["Ga", "8f", 0, 0.387, 0.0337], ["Ge", "8f", 0, 0.1989, 0.6244]]}}, "notes_on_the_results": {"notes": ["The crystal lies 20 meV per atom above another structure of this formula, one built by analogy with a form of BaAl₂Ge₂, in space group Pnma. That structure has a formation energy of −0.490 eV per atom and 23.9 Å³ per atom, and is listed with 20 atoms in its primitive cell. On its own mesh of k-points, that structure's gap is zero in r²SCAN.", "No moments survive from a start with parallel spins.", "Its electrons could fill whole bands, but these overlap the next by at least 1.08 eV."]}, "run_times": {"relaxation_and_ground_state": ["The learned potential PET-MAD, first guess at the structure, which DFT may not use (10 atoms): 40 s on 4 vCPUs (AMD EPYC).", "r²SCAN single point, 4 runs (10 atoms): from 11 s (144 k-points, light settings) to 21 s (384 k-points) on 4 vCPUs (AMD EPYC), summing to 61 s.", "r²SCAN relaxation (10 atoms, 180 k-points, 6 steps): 11 s on 16 vCPUs (AMD EPYC).", "r²SCAN single point with band energies (10 atoms, 192 k-points, bands at 168 k-points): 17 s on 16 vCPUs (AMD EPYC).", "Together these used 14 vCPU-minutes."]}}